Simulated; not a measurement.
{"formula": "Sc3AuN", "space_group": "Imma", "property": "optical response and colour of a metal", "method": {"name": "r²SCAN", "program": "dft", "known_error": "In our tests on 21 metals, its reflectance near 633 nm missed the measured one by 4 percentage points in the median, but by 19 to 28 in copper, TiN and AuAl₂, and in an earlier test by 38 in VN."}, "notes": ["The spectrum is that of independent particles, without local fields or spin–orbit coupling. The free electrons' damping isn't calculated, but taken as 0.1 eV. The transitions between bands are smeared by 0.1 eV, and their lifetimes, which would smooth peaks and dips, are left out.", "A reflectance is a flat surface's at normal incidence, and the colour is that of its mirror reflection in daylight. They and ε are means over polarisations. The film is free-standing and has that mean ε, and the sunlight is AM1.5G. The sphere is far smaller than the wavelength, and a value for a range is a mean over photon energy.", "r²SCAN puts the filled d bands of Au too high, so any transitions from them begin too low, in a true metal by some tenths of an eV.", "The lowest plasmon is taken as the first energy at which ε₁ rises through zero with an ε₂ under 2, or under 5 if that zero is sharp. The strongest peak of energy loss can lie far higher. Over 8 eV ε₁ often grazes zero, so the plasmon can be many eV wide, and another zero could have counted. Its energy hasn't been tested against measurement."], "values": {"unscreened_plasma_energy_of_free_electrons_eV": 2.82, "least_unscreened_plasma_energy_over_polarisations_eV": 2.65, "polarisation_of_plasmon_and_onset": "along a", "lowest_plasmon_eV": 13.09, "interband_onset_eV": null, "reflectance_percent": {"450 nm": 37, "550 nm": 40, "633 nm": 38, "650 nm": 38}, "permittivity_at_633_nm": {"ε1": 5.4, "ε2": 11}, "interband_ε2": {"0.5 eV": 21, "0.75 eV": 15, "1 eV": 16, "1.25 eV": 15, "1.5 eV": 13, "2 eV": 11, "3 eV": 9.5, "5 eV": 8.2}, "colour_CIELAB": {"L*": 69, "a*": -2, "b*": 2, "C*": 3}, "sunlight_absorbed_by_an_opaque_piece_percent": 57, "daylight_through_a_10_nm_film_percent": 36, "width_of_hyperbolic_range_eV": 0.0, "absorption_of_a_small_sphere_in_water_um2_per_um3": {"400 to 700 nm": 16, "700 to 1350 nm": 7.5}, "mean_interband_ε2_from_800_to_2500_nm": 15}, "structure": {"cell": {"a": 6.224, "b": 8.709, "c": 6.215}, "sites": [["Sc", "4e", 0, 0.25, 0.0696], ["Sc", "8g", 0.25, 0.5362, 0.25], ["Au", "4e", 0, 0.25, 0.5067], ["N", "4a", 0, 0, 0]], "relaxed_in": "r²SCAN", "starting_structure": "a calculated one from the Open Quantum Materials Database"}, "ground_state": {"method": "r²SCAN", "program": "dft", "energy_above_hull_meV_per_atom": 0, "magnetic_order": "none"}, "notes_on_the_results": {"notes": ["The free electrons' plasma energy is 2.82 eV (3.1 along a, 2.7 along b and 2.6 along c). The plasmon is given for light polarised along a, where the crystal conducts best. That polarisation's ε₁ first rises through zero at 0.83 eV, but with an ε₂ of 14 that is too damped to count as a plasmon. The lowest zero that is sharp, or has little loss, is the plasmon at 13.09 eV.", "Up to 8 eV, the mean ε₂ of the transitions between bands has a local peak of 9.0 at 4.8 eV. For light polarised along a, the ε₂ of the transitions between bands is already over 1 at 0.3 eV, the lowest energy that is looked at, so no onset is given. A clear window, in which it stays under 1 just above the plasmon, is looked for only where the plasmon lies under 5 eV.", "At 633 nm, depending on the polarisation, it reflects 38% along a, 34% along b and 41% along c, a contrast of 7 points.", "The absorption of a small sphere of it in water has no strong, clear peak between 0.5 and 5 eV, but rises to 49 μm² per μm³ by 5 eV. The sphere's plasmon needs ε₁ near −3.5 and a small ε₂.", "From 0.70 eV to 0.83 eV, ε₁ is negative for one polarisation and positive for another, and that is the widest of several such stretches. But to count as hyperbolic it has to be larger in size than ε₂ in both, and no such range is 0.05 eV wide. Within that stretch it comes nearest at 0.77 eV, where ε is −2.7 + 15i along a, −0.27 + 19i along b and 3.1 + 16i along c."]}, "run_times": {"this_property": ["r²SCAN single point with independent-particle optics (10 atoms, 7×7×7 k-mesh, 81 empty bands): 39 min on 4 vCPUs (AMD EPYC)."]}}